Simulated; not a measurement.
{"material": "β-Al₀.₅In₀.₂₅Ga₁.₂₅O₃/β-Al₀.₂₅In₀.₂₅Ga₁.₅O₃ on β-Ga₂O₃(−201)", "family": "junctions of β-Ga₂O₃'s alloys", "design": {"substrate": "beta-Ga2O3", "face": "-201", "first": "beta-Al0.5In0.25Ga1.25O3", "second": "beta-Al0.25In0.25Ga1.5O3"}, "junction": "β-Al₀.₅In₀.₂₅Ga₁.₂₅O₃/β-Al₀.₂₅In₀.₂₅Ga₁.₅O₃ on β-Ga₂O₃(−201)", "structure": "β-gallia", "substrate": "β-Ga₂O₃", "face": "(−201)", "method": {"program": "dft", "version": "0.2.0 for most permittivities and relaxations of superlattices", "settings": "PAW at 520 eV. Each layer is relaxed in r²SCAN as a strained bulk crystal. Its band edges are those of a dielectric-dependent hybrid, which is PBE0 with its share of exact exchange set once to the inverse of the layer's electronic permittivity in r²SCAN. r²SCAN adds the shifts from a finer k-mesh and from spin–orbit coupling. The potentials at the atoms of an r²SCAN superlattice line up the two layers, whose middles are held while the interfaces relax, and the barriers are the mean of its two interfaces'."}, "check_against_measurements": {"summary": "The barrier for electrons was compared with 10 measured junctions of β-(Al,Ga)₂O₃ on β-Ga₂O₃ (Bhuiyan et al., 2020, 2021 and 2023; Wakabayashi et al., 2018), each a valence offset from photoemission plus measured gaps, with up to 52% Al, which was rounded to eighths. Its mean error was 0.07 eV in a value and 0.12 eV in a change between two junctions, but nine of the ten come from one laboratory and are uncertain by 0.15 to 0.2 eV, and four are on (100), which isn't offered here since its calculated value depends by up to 0.2 eV on where the alloy's cell is cut. The barrier for holes, on which the type of alignment rests, failed its check, and the face's effect, alloys with In or more Al, other substrates and the gaps are unchecked.", "properties": {"barrier for electrons": {"bar": "met", "least_change_taken_as_resolved": "0.2 eV"}}, "failed": {"barrier for holes": "an error in a change of 0.133 eV, against a bar of 0.06 and 0.125 for predicting no change"}}, "warnings": "An alloy is one small ordered cell, the interfaces are undoped, and the atoms don't vibrate. Whether a layer could be grown, or would relax its strain, separate or take another structure, is untested.", "definitions": "The barrier for electrons is the second layer's conduction edge less the first's, and that for holes is the first's valence edge less the second's. Of the four methods, the last is the result, and the only one that the check against measurements speaks of. The substrate only sets the lattice in the plane. Strain is positive under tension, against a lattice that in an alloy is interpolated linearly between calculated ones.", "barriers_from_the_first_layer_into_the_second_eV": {"r²SCAN": {"electrons": -0.151, "holes": 0.075}, "HSE06": {"electrons": -0.135, "holes": 0.076}, "dielectric-dependent hybrid": {"electrons": -0.161, "holes": 0.029}, "that hybrid with spin–orbit coupling": {"electrons": -0.161, "holes": 0.029}}, "calculated_alignment": "between straddling and staggered, as one barrier is under 0.1 eV", "layers": [{"material": "β-Al₀.₅In₀.₂₅Ga₁.₂₅O₃", "is_an_ordered_model_of_an_alloy": true, "strains_along_the_cell_vectors_in_the_plane_percent": [-0.81, -0.49], "principal_strains_in_the_plane_percent": [-0.81, -0.49], "strain_along_the_growth_percent": 0.56, "mean_bonds_A": {"In–O": 2.13, "Al–O": 1.953, "Ga–O": 1.993, "Ga–O in tetrahedra": 1.844}, "electronic_permittivity_r2scan": 3.59, "share_of_exact_exchange": 0.278, "orbitals_of_the_edges_r2scan": {"valence": {"O 2p": 0.983, "Ga 3d": 0.01}, "conduction": {"O 2s": 0.295, "O 2p": 0.065, "In 5s": 0.135, "Al 3s": 0.076, "Ga 4s": 0.415, "Ga 4p": 0.009}}, "gap_eV": {"r²SCAN": 3.067, "HSE06": 4.171, "dielectric-dependent hybrid": 5.182, "that hybrid with spin–orbit coupling": 5.183}, "structure_before_relaxing_A": {"symbols": ["O", "O", "O", "O", "O", "O", "O", "O", "O", "O", "O", "O", "In", "Al", "Ga", "Al", "Ga", "Ga", "Ga", "Ga"], "cell": [[14.736743, 0.0, 0.0], [0.0, 3.039, 0.0], [3.447411, 0.0, 4.710045]], "positions": [[3.297545, 0.0, 1.02208], [10.665917, 1.5195, 1.02208], [13.063611, 0.0, 1.03621], [5.695239, 1.5195, 1.03621], [8.222989, 0.0, 1.248162], [15.59136, 1.5195, 1.248162], [9.961166, 0.0, 3.461883], [2.592794, 1.5195, 3.461883], [5.120543, 0.0, 3.673835], [12.488915, 1.5195, 3.673835], [14.88661, 0.0, 3.687966], [7.518238, 1.5195, 3.687966], [5.031177, 0.0, 0.02826], [12.399549, 1.5195, 0.02826], [13.152977, 0.0, 4.681785], [5.784605, 1.5195, 4.681785], [14.73769, 0.0, 1.813368], [7.369318, 1.5195, 1.813368], [3.446465, 0.0, 2.896678], [10.814836, 1.5195, 2.896678]]}, "structure_after_relaxing_A": {"symbols": ["O", "O", "O", "O", "O", "O", "O", "O", "O", "O", "O", "O", "In", "Al", "Ga", "Al", "Ga", "Ga", "Ga", "Ga"], "cell": [[14.736743, 0.0, 0.0], [0.0, 3.039, 0.0], [3.454112, 0.0, 4.717903]], "positions": [[3.11031, 0.0, 1.056234], [10.776393, 1.5195, 0.9615], [13.049876, -0.0, 0.972454], [5.741629, 1.5195, 1.210007], [8.310127, 0.0, 1.256267], [15.54212, 1.5195, 1.235841], [10.129218, -0.0, 3.386073], [2.533009, 1.5195, 3.507521], [5.002428, 0.0, 3.795764], [12.593011, 1.5195, 3.669541], [14.956164, -0.0, 3.687212], [7.335273, 1.5195, 3.676792], [5.019824, -0.0, 0.00072], [12.425003, 1.5195, -0.020959], [13.24002, -0.0, 4.690929], [5.64737, 1.5195, 4.727805], [14.694509, -0.0, 1.818486], [7.435745, 1.5195, 1.824459], [3.382413, 0.0, 2.915677], [10.984115, 1.5195, 2.80671]]}}, {"material": "β-Al₀.₂₅In₀.₂₅Ga₁.₅O₃", "is_an_ordered_model_of_an_alloy": true, "strains_along_the_cell_vectors_in_the_plane_percent": [-1.28, -1.01], "principal_strains_in_the_plane_percent": [-1.28, -1.01], "strain_along_the_growth_percent": 1.0, "mean_bonds_A": {"In–O": 2.131, "Al–O": 1.944, "Ga–O": 2.0, "Ga–O in tetrahedra": 1.842}, "electronic_permittivity_r2scan": 3.69, "share_of_exact_exchange": 0.271, "orbitals_of_the_edges_r2scan": {"valence": {"O 2p": 0.982, "Ga 4p": 0.007, "Ga 3d": 0.006}, "conduction": {"O 2s": 0.305, "O 2p": 0.037, "In 5s": 0.121, "Al 3s": 0.037, "Ga 4s": 0.483, "Ga 4p": 0.015}}, "gap_eV": {"r²SCAN": 2.991, "HSE06": 4.112, "dielectric-dependent hybrid": 5.05, "that hybrid with spin–orbit coupling": 5.051}, "structure_before_relaxing_A": {"symbols": ["O", "O", "O", "O", "O", "O", "O", "O", "O", "O", "O", "O", "In", "Al", "Ga", "Ga", "Ga", "Ga", "Ga", "Ga"], "cell": [[14.736743, 0.0, 0.0], [0.0, 3.039, 0.0], [3.472032, 0.0, 4.743483]], "positions": [[3.302887, 0.0, 1.029336], [10.671259, 1.5195, 1.029336], [13.069028, 0.0, 1.043566], [5.700656, 1.5195, 1.043566], [8.229513, 0.0, 1.257023], [15.597885, 1.5195, 1.257023], [9.979262, 0.0, 3.48646], [2.61089, 1.5195, 3.48646], [5.139747, 0.0, 3.699917], [12.508119, 1.5195, 3.699917], [14.905888, 0.0, 3.714148], [7.537516, 1.5195, 3.714148], [5.031325, 0.0, 0.028461], [12.399697, 1.5195, 0.028461], [13.17745, 0.0, 4.715023], [5.809078, 1.5195, 4.715023], [14.747169, 0.0, 1.826241], [7.378797, 1.5195, 1.826241], [3.461606, 0.0, 2.917242], [10.829978, 1.5195, 2.917242]]}, "structure_after_relaxing_A": {"symbols": ["O", "O", "O", "O", "O", "O", "O", "O", "O", "O", "O", "O", "In", "Al", "Ga", "Ga", "Ga", "Ga", "Ga", "Ga"], "cell": [[14.736743, 0.0, 0.0], [0.0, 3.039, 0.0], [3.438951, 0.0, 4.758218]], "positions": [[3.142966, 0.0, 1.082797], [10.761556, 1.5195, 0.967357], [13.022119, 0.0, 0.982938], [5.770887, 1.5195, 1.218774], [8.31709, 0.0, 1.245027], [15.487959, 1.5195, 1.294077], [10.131412, 0.0, 3.400973], [2.50077, 1.5195, 3.550565], [4.975106, 0.0, 3.77176], [12.589579, 1.5195, 3.683745], [14.933724, 0.0, 3.734277], [7.403017, 1.5195, 3.688176], [5.056869, 0.0, 0.00844], [12.40517, 1.5195, -0.012486], [13.216237, 0.0, 4.727963], [5.628501, 1.5195, 4.768727], [14.64054, 0.0, 1.871549], [7.462175, 1.5195, 1.839308], [3.332753, 0.0, 2.942652], [10.978513, 1.5195, 2.815558]]}}], "superlattice": {"thicknesses_A": {"β-Al₀.₂₅In₀.₂₅Ga₁.₅O₃": 14.3, "β-Al₀.₅In₀.₂₅Ga₁.₂₅O₃": 14.2}, "atoms_held": [1, 4, 7, 10, 13, 16, 19, 22, 25, 28, 31, 34, 37, 40, 43, 46, 49, 52, 55, 58, 61, 64, 67, 70, 73, 76, 79, 82, 85, 88, 91, 94, 97, 100, 103, 106, 109, 112, 115, 118], "structure_before_relaxing_A": {"symbols": ["O", "O", "O", "O", "O", "O", "O", "O", "O", "O", "O", "O", "O", "O", "O", "O", "O", "O", "O", "O", "O", "O", "O", "O", "O", "O", "O", "O", "O", "O", "O", "O", "O", "O", "O", "O", "In", "In", "In", "Al", "Al", "Al", "Ga", "Ga", "Ga", "Ga", "Ga", "Ga", "Ga", "Ga", "Ga", "Ga", "Ga", "Ga", "Ga", "Ga", "Ga", "Ga", "Ga", "Ga", "O", "O", "O", "O", "O", "O", "O", "O", "O", "O", "O", "O", "O", "O", "O", "O", "O", "O", "O", "O", "O", "O", "O", "O", "O", "O", "O", "O", "O", "O", "O", "O", "O", "O", "O", "O", "In", "In", "In", "Al", "Al", "Al", "Ga", "Ga", "Ga", "Al", "Al", "Al", "Ga", "Ga", "Ga", "Ga", "Ga", "Ga", "Ga", "Ga", "Ga", "Ga", "Ga", "Ga"], "cell": [[14.736743, 0.0, 0.0], [0.0, 3.039, 0.0], [5.942446, 0.0, 28.428363]], "positions": [[3.142966, 0.0, 1.082797], [6.581917, 0.0, 5.841015], [10.020868, 0.0, 10.599233], [10.761556, 1.5195, 0.967357], [14.200507, 1.5195, 5.725575], [2.902715, 1.5195, 10.483793], [13.022119, 0.0, 0.982938], [1.724327, 0.0, 5.741156], [5.163278, 0.0, 10.499374], [5.770887, 1.5195, 1.218774], [9.209838, 1.5195, 5.976992], [12.648789, 1.5195, 10.73521], [8.31709, 0.0, 1.245027], [11.756041, 0.0, 6.003245], [15.194992, 0.0, 10.761463], [0.751216, 1.5195, 1.294077], [4.190167, 1.5195, 6.052295], [7.629118, 1.5195, 10.810513], [10.131412, 0.0, 3.400973], [13.570363, 0.0, 8.159191], [17.009314, 0.0, 12.917409], [2.50077, 1.5195, 3.550565], [5.939721, 1.5195, 8.308783], [9.378672, 1.5195, 13.067001], [4.975106, 0.0, 3.77176], [8.414057, 0.0, 8.529978], [11.853008, 0.0, 13.288196], [12.589579, 1.5195, 3.683745], [16.02853, 1.5195, 8.441963], [4.730738, 1.5195, 13.200181], [14.933724, 0.0, 3.734277], [3.635932, 0.0, 8.492495], [7.074883, 0.0, 13.250713], [7.403017, 1.5195, 3.688176], [10.841968, 1.5195, 8.446394], [14.280919, 1.5195, 13.204612], [5.056869, 0.0, 0.00844], [8.49582, 0.0, 4.766658], [11.934771, 0.0, 9.524876], [18.347616, 1.5195, 28.415877], [1.107378, 1.5195, 4.745732], [4.546329, 1.5195, 9.50395], [13.216237, 0.0, 4.727963], [16.655188, 0.0, 9.486181], [5.357396, 0.0, 14.244399], [5.628501, 1.5195, 4.768727], [9.067452, 1.5195, 9.526945], [12.506403, 1.5195, 14.285163], [14.64054, 0.0, 1.871549], [3.342748, 0.0, 6.629767], [6.781699, 0.0, 11.387985], [7.462175, 1.5195, 1.839308], [10.901126, 1.5195, 6.597526], [14.340077, 1.5195, 11.355744], [3.332753, 0.0, 2.942652], [6.771704, 0.0, 7.70087], [10.210655, 0.0, 12.459088], [10.978513, 1.5195, 2.815558], [14.417464, 1.5195, 7.573776], [3.119672, 1.5195, 12.331994], [13.427163, 0.0, 15.330888], [16.881275, 0.0, 20.048791], [5.598644, 0.0, 24.766694], [6.356503, 1.5195, 15.236154], [9.810615, 1.5195, 19.954057], [13.264727, 1.5195, 24.67196], [8.629986, 0.0, 15.247108], [12.084098, 0.0, 19.965011], [15.53821, 0.0, 24.682914], [16.058482, 1.5195, 15.484661], [4.775851, 1.5195, 20.202564], [8.229963, 1.5195, 24.920467], [3.890237, 0.0, 15.530921], [7.344349, 0.0, 20.248824], [10.798461, 0.0, 24.966727], [11.12223, 1.5195, 15.510495], [14.576342, 1.5195, 20.228398], [18.030454, 1.5195, 24.946301], [5.709328, 0.0, 17.660727], [9.16344, 0.0, 22.37863], [12.617552, 0.0, 27.096533], [12.849862, 1.5195, 17.782175], [16.303974, 1.5195, 22.500078], [19.758086, 1.5195, 27.217981], [15.319281, 0.0, 18.070418], [18.773393, 0.0, 22.788321], [7.490762, 0.0, 27.506224], [8.173121, 1.5195, 17.944195], [11.627233, 1.5195, 22.662098], [15.081345, 1.5195, 27.380001], [10.536274, 0.0, 17.961866], [13.990386, 0.0, 22.679769], [17.444498, 0.0, 27.397672], [17.652126, 1.5195, 17.951446], [6.369495, 1.5195, 22.669349], [9.823607, 1.5195, 27.387252], [15.336677, 0.0, 14.275374], [4.054046, 0.0, 18.993277], [7.508158, 0.0, 23.71118], [8.005113, 1.5195, 14.253695], [11.459225, 1.5195, 18.971598], [14.913337, 1.5195, 23.689501], [8.82013, 0.0, 18.965583], [12.274242, 0.0, 23.683486], [15.728354, 0.0, 28.401389], [15.964223, 1.5195, 19.002459], [19.418335, 1.5195, 23.720362], [2.193258, 1.5195, 0.009902], [10.274619, 0.0, 16.09314], [13.728731, 0.0, 20.811043], [17.182843, 0.0, 25.528946], [17.752598, 1.5195, 16.099113], [6.469967, 1.5195, 20.817016], [9.924079, 1.5195, 25.534919], [13.699266, 0.0, 17.190331], [17.153378, 0.0, 21.908234], [5.870747, 0.0, 26.626137], [6.564225, 1.5195, 17.081364], [10.018337, 1.5195, 21.799267], [13.472449, 1.5195, 26.51717]]}, "structure_after_relaxing_A": {"symbols": ["O", "O", "O", "O", "O", "O", "O", "O", "O", "O", "O", "O", "O", "O", "O", "O", "O", "O", "O", "O", "O", "O", "O", "O", "O", "O", "O", "O", "O", "O", "O", "O", "O", "O", "O", "O", "In", "In", "In", "Al", "Al", "Al", "Ga", "Ga", "Ga", "Ga", "Ga", "Ga", "Ga", "Ga", "Ga", "Ga", "Ga", "Ga", "Ga", "Ga", "Ga", "Ga", "Ga", "Ga", "O", "O", "O", "O", "O", "O", "O", "O", "O", "O", "O", "O", "O", "O", "O", "O", "O", "O", "O", "O", "O", "O", "O", "O", "O", "O", "O", "O", "O", "O", "O", "O", "O", "O", "O", "O", "In", "In", "In", "Al", "Al", "Al", "Ga", "Ga", "Ga", "Al", "Al", "Al", "Ga", "Ga", "Ga", "Ga", "Ga", "Ga", "Ga", "Ga", "Ga", "Ga", "Ga", "Ga"], "cell": [[14.736743, 0.0, 0.0], [0.0, 3.039, 0.0], [5.942446, 0.0, 28.428363]], "positions": [[3.099243, -0.0, 1.073484], [6.581917, 0.0, 5.841015], [10.019496, -0.0, 10.596507], [10.778061, 1.5195, 0.96886], [14.200507, 1.5195, 5.725575], [2.90232, 1.5195, 10.480854], [13.050613, -0.0, 0.981858], [1.724327, 0.0, 5.741156], [5.159461, 0.0, 10.500926], [5.758321, 1.5195, 1.224052], [9.209838, 1.5195, 5.976992], [12.645864, 1.5195, 10.728116], [8.316956, 0.0, 1.249943], [11.756041, 0.0, 6.003245], [15.19671, -0.0, 10.756691], [0.80138, 1.5195, 1.264887], [4.190167, 1.5195, 6.052295], [7.627293, 1.5195, 10.807541], [10.130356, -0.0, 3.400348], [13.570363, 0.0, 8.159191], [17.01539, -0.0, 12.912639], [2.500903, 1.5195, 3.552202], [5.939721, 1.5195, 8.308783], [9.37852, 1.5195, 13.059437], [4.968592, -0.0, 3.76707], [8.414057, 0.0, 8.529978], [11.86144, -0.0, 13.273018], [12.586464, 1.5195, 3.689016], [16.02853, 1.5195, 8.441963], [4.726226, 1.5195, 13.204642], [14.937266, -0.0, 3.722267], [3.635932, 0.0, 8.492495], [7.070987, -0.0, 13.245476], [7.399596, 1.5195, 3.687759], [10.841968, 1.5195, 8.446394], [14.282516, 1.5195, 13.185987], [5.022609, 0.0, 0.026016], [8.49582, 0.0, 4.766658], [11.931876, -0.0, 9.519332], [18.367386, 1.5195, 28.417828], [1.107378, 1.5195, 4.745732], [4.545393, 1.5195, 9.499915], [13.21706, -0.0, 4.720826], [16.655188, 0.0, 9.486181], [5.354065, -0.0, 14.243174], [5.62512, 1.5195, 4.763453], [9.067452, 1.5195, 9.526945], [12.516769, 1.5195, 14.272066], [14.683457, -0.0, 1.848465], [3.342748, 0.0, 6.629767], [6.78097, -0.0, 11.382565], [7.456535, 1.5195, 1.837273], [10.901126, 1.5195, 6.597526], [14.337273, 1.5195, 11.340004], [3.324782, -0.0, 2.932582], [6.771704, 0.0, 7.70087], [10.21479, -0.0, 12.454854], [10.979145, 1.5195, 2.818248], [14.417464, 1.5195, 7.573776], [3.123042, 1.5195, 12.32489], [13.470775, 0.0, 15.340294], [16.881275, 0.0, 20.048791], [5.600027, 0.0, 24.769406], [6.338807, 1.5195, 15.234698], [9.810615, 1.5195, 19.954057], [13.264538, 1.5195, 24.674969], [8.600039, 0.0, 15.248048], [12.084098, 0.0, 19.965011], [15.54175, -0.0, 24.681208], [16.070952, 1.5195, 15.479385], [4.775851, 1.5195, 20.202564], [8.232411, 1.5195, 24.928338], [3.890157, -0.0, 15.526839], [7.344349, 0.0, 20.248824], [10.795816, 0.0, 24.970961], [11.069958, 1.5195, 15.537777], [14.576342, 1.5195, 20.228398], [18.032017, 1.5195, 24.948873], [5.71017, 0.0, 17.661269], [9.16344, 0.0, 22.37863], [12.61026, 0.0, 27.100934], [12.84917, 1.5195, 17.780004], [16.303974, 1.5195, 22.500078], [19.756857, 1.5195, 27.225149], [15.325522, 0.0, 18.075124], [18.773393, 0.0, 22.788321], [7.481921, 0.0, 27.521702], [8.175537, 1.5195, 17.939579], [11.627233, 1.5195, 22.662098], [15.084, 1.5195, 27.376588], [10.532267, 0.0, 17.973429], [13.990386, 0.0, 22.679769], [17.447033, 0.0, 27.402806], [17.655527, 1.5195, 17.952067], [6.369495, 1.5195, 22.669349], [9.821839, 1.5195, 27.406028], [15.370329, -0.0, 14.258302], [4.054046, 0.0, 18.993277], [7.511113, 0.0, 23.717322], [7.984005, 1.5195, 14.251216], [11.459225, 1.5195, 18.971598], [14.914247, 1.5195, 23.693378], [8.818801, 0.0, 18.972942], [12.274242, 0.0, 23.683486], [15.730439, 0.0, 28.40279], [15.967758, 1.5195, 19.007747], [19.418335, 1.5195, 23.720362], [2.182607, 1.5195, 0.023623], [10.230262, 0.0, 16.116049], [13.728731, 0.0, 20.811043], [17.183571, 0.0, 25.533931], [17.757829, 1.5195, 16.101309], [6.469967, 1.5195, 20.817016], [9.926612, 1.5195, 25.550906], [13.706893, 0.0, 17.200953], [17.153378, 0.0, 21.908234], [5.866231, 0.0, 26.631053], [6.563409, 1.5195, 17.078463], [10.018337, 1.5195, 21.799267], [13.468051, 1.5195, 26.524387]]}}, "run_times": ["r²SCAN relaxation of a strained layer in the DFT code, 2 runs (20 atoms): 26 to 108 s each on 16 vCPUs (AMD EPYC, Intel Xeon).", "r²SCAN bands and permittivity of a strained layer in the DFT code, 2 runs (20 atoms): 62 to 97 s each on 16 vCPUs (AMD EPYC, Intel Xeon).", "r²SCAN, HSE06, dielectric-dependent hybrid and spin–orbit levels of a strained layer in the DFT code, 2 runs (20 atoms): 37 to 80 s each on 16 vCPUs (AMD EPYC, Intel Xeon).", "r²SCAN relaxation of the superlattice (120 atoms): 66 s on 16 vCPUs (AMD EPYC)."]}